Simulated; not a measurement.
{"formula": "K2LiZnBr5", "space_group": "Cmc2_1", "property": "spin–orbit splittings at the band edges", "method": {"name": "r²SCAN with spin–orbit coupling", "program": "dft", "known_error": "In our tests on 11 semiconductors with no atom heavier than tellurium, r²SCAN's split-off energies were typically 5% under the measured ones (in Carrier and Wei, arXiv:cond-mat/0403409), while its gaps are usually too narrow, and its spin splittings have had only one test against measurement (Sakano et al., arXiv:1205.3005)."}, "notes": ["The bands, and so the gap, were made self-consistent with spin–orbit coupling, with no atom moved.", "The remaining notes are on the crystal's structure and ground state.", "The gap of a halide in r²SCAN+rVV10 is typically 25 to 35% too narrow, by our tests."], "structure": {"cell": {"a": 4.073, "b": 18.977, "c": 13.249}, "sites": [["K", "4a", 0, 0.1265, 0], ["K", "4a", 0, 0.1349, 0.3673], ["Li", "4a", 0, 0.2223, 0.6479], ["Zn", "4a", 0, 0.4365, 0.2565], ["Br", "4a", 0, 0.0395, 0.6573], ["Br", "4a", 0, 0.2977, 0.0298], ["Br", "4a", 0, 0.315, 0.3086], ["Br", "4a", 0, 0.352, 0.6822], ["Br", "4a", 0, 0.5005, 0.4118]], "relaxed_in": "r²SCAN+rVV10", "starting_structure": "a calculated one from the Alexandria database"}, "values": {"r²SCAN_gap_without_the_coupling_eV": 3.44, "r²SCAN_gap_with_the_coupling_eV": 3.37, "valence_top_at": "Γ", "conduction_bottom_at": "Γ", "valence_spin_splitting_meV": 0, "valence_spin_splitting_coefficient_α_eV_Å": "under 0.05", "conduction_spin_splitting_meV": 0, "conduction_spin_splitting_coefficient_α_eV_Å": 0.09}, "ground_state": {"method": "r²SCAN+rVV10", "program": "dft", "energy_above_hull_meV_per_atom": 23, "magnetic_order": "none"}, "notes_on_the_results": {"notes": ["Without the coupling, neither edge is a threefold level that lies clear of the other bands, so no split-off energy is given.", "Spins at the valence edge: the band's two branches lie within 1 meV of each other. Near Γ they have no splitting that is linear in k, or one with a coefficient under 0.05 eV Å. The fit gives about 0.032, which is too small to be resolved here.", "Spins at the conduction edge: the band's two branches lie within 1 meV of each other. Near Γ they part by 2αk, with a linear coefficient α of 0.09 eV Å along [1 0 0] and next to nothing across it. The spins keep mostly to one axis, along [0 1 0]. Their component along it makes up 99% of their squared length, with each direction of k weighted by its splitting squared. Rashba's pattern makes up 40% of the spins' squared length, with the same weights."]}, "run_times": {"this_property": ["r²SCAN single point, 2 runs (18 atoms): 18 s (20 k-points) and 38 s (80 k-points) on 4 vCPUs (Intel Xeon).", "r²SCAN single point with band energies (18 atoms, 20 k-points, bands at 48 k-points): 12 s on 16 vCPUs (AMD EPYC).", "r²SCAN single point with band energies (18 atoms, 20 k-points, bands at 4 k-points): 15 s on 4 vCPUs (Intel Xeon).", "r²SCAN+SOC single point with band energies (18 atoms, 20 k-points, with a search for the band edges over many further k-points): 2.2 min on 16 vCPUs (Intel Xeon).", "Together these used 44 vCPU-minutes."]}}